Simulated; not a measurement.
{"formula": "Y5SnTe5", "space_group": "C2/m", "property": "relaxed structure and formation energy", "method": {"name": "r²SCAN+rVV10", "program": "dft"}, "notes": ["A learned potential took the relaxation's first steps, and DFT finished it. No distortion of lower symmetry was looked for, except any that an order of spins or orbitals brings, so the crystal may be unstable against one.", "The values with spin–orbit coupling rest on a further run, with no atom moved. All the others leave it out.", "The hull is built from a list of measured and predicted phases of these elements, in the same method. Most of those were relaxed by a learned potential and then loosely by DFT, which in a few left the potential's cell as it was.", "In our tests the cohesive energies of 22 transition metals missed by 0.4 eV per atom on average, and a compound carries its elements' errors in proportion.", "The states at the Fermi level are averaged over about 0.1 eV.", "A label such as Y1 counts that element's sites, in the structure's order.", "The formation energy is relative to hcp Y (ferromagnetic in r²SCAN+rVV10, unlike the real metal; the moments lower that metal by about 40 meV per Y atom), grey Sn and trigonal Te.", "Our list of phases has no other structure of this formula, so none was compared."], "values": {"formation_energy_eV_per_atom": -1.56, "energy_above_hull_meV_per_atom": 0, "cohesive_energy_eV_per_atom": 4.99, "band_gap_eV": 0.0, "states_at_fermi_level_per_eV_per_atom": 0.22, "unenhanced_sommerfeld_coefficient_mJ_per_K2_per_mol_of_atoms": 0.51, "density_g_per_cm3": 5.74, "volume_Å3_per_atom": 31.59, "magnetic_order": "none", "formation_energy_with_spin_orbit_eV_per_atom": -1.553, "band_gap_with_spin_orbit_eV": 0.0, "states_at_fermi_level_with_spin_orbit_per_eV_per_atom": 0.22, "dimensions_of_bonding": 3, "is_polar": false, "nearest_neighbours_Å": {"Y–Sn": 3.02, "Y–Te": 3.03}, "neighbours": {"Y1": "2 Sn at 3.08 Å and 4 Te at 3.09 Å", "Y2 and Y3": "1 Sn at 3.02 Å and 5 Te at 3.03 to 3.14 Å", "Sn": "6 Y (4 at 3.02 and 2 at 3.08 Å) [octahedron]", "Te1": "4 Y at 3.03 Å", "Te2 and Te3": "5 Y at 3.08 to 3.14 Å"}, "lowest_mixture_of_other_formulas": [{"formula": "Y4SnTe4", "space_group": "C2/m", "share_of_atoms": 0.409, "formation_energy_eV_per_atom": -1.521, "structure_is_by_analogy": true}, {"formula": "Y3Te4", "space_group": "C2/m", "share_of_atoms": 0.318, "formation_energy_eV_per_atom": -1.682, "structure_is_by_analogy": true}, {"formula": "Y3SnTe2", "space_group": "C2/c", "share_of_atoms": 0.273, "formation_energy_eV_per_atom": -1.426, "structure_is_from": "Alexandria"}], "energy_above_that_mixture_meV_per_atom": -14}, "structure": {"cell": {"a": 13.737, "b": 6.152, "c": 8.669, "beta": 108.42}, "sites": [["Y", "2a", 0, 0, 0], ["Y", "4i", 0.3382, 0, 0.168], ["Y", "4i", 0.3381, 0, 0.6703], ["Sn", "2b", 0, 0.5, 0], ["Te", "2d", 0, 0.5, 0.5], ["Te", "4i", 0.1663, 0, 0.8298], ["Te", "4i", 0.1671, 0, 0.3368]], "relaxed_in": "r²SCAN+rVV10", "before_relaxation": {"source": "a calculated one from the Alexandria database", "space_group": "C2/m", "cell": {"a": 13.812, "b": 6.184, "c": 8.71, "beta": 108.37}, "sites": [["Y", "2a", 0, 0, 0], ["Y", "4i", 0.3376, 0, 0.1683], ["Y", "4i", 0.3378, 0, 0.67], ["Sn", "2b", 0, 0.5, 0], ["Te", "2d", 0, 0.5, 0.5], ["Te", "4i", 0.1662, 0, 0.8298], ["Te", "4i", 0.1665, 0, 0.337]]}}, "notes_on_the_results": {"notes": ["Through its 4 Te, Y1 shares edges with 2 Y, and corners with 12 Y (Y–Te–Y 89 to 179°). Through its 5 Te, Y2 shares edges with 6 Y, and corners with 7 Y (Y–Te–Y 88 to 180°). Through its 5 Te, Y3 shares edges with 5 Y, and corners with 9 Y (Y–Te–Y 88 to 180°). That count leaves out Sn.", "The relaxed crystal is itself among the listed phases, one from Alexandria.", "No lower state came from starting with parallel spins."], "on_the_method": {"known_error": "On compounds with a large volume per atom in our tests, it missed measured formation enthalpies by 0.06 eV per atom and volumes by 1.7% on average. Its competing phases and elements may have used any of our builds. Put on one zero, their energies agreed within 0.13 meV per atom in nine of ten, but about one magnetic run in fifty ended in another state."}}, "run_times": {"relaxation_and_ground_state": ["The learned potential PET-MAD, first guess at the structure, which DFT may not use (11 atoms): 14 s on 4 vCPUs (AMD EPYC).", "r²SCAN+rVV10 single point (11 atoms, 30 k-points, spin-polarised): 19 s on 4 vCPUs (AMD EPYC).", "r²SCAN+rVV10 single point, 4 runs (11 atoms): from 7 s (108 k-points, light settings) to 13 s (288 k-points) on 16 vCPUs (AMD EPYC), summing to 44 s.", "r²SCAN+rVV10 relaxation, 2 runs (11 atoms): 15 s (120 k-points, 5 steps) and 22 s (288 k-points, 4 steps) on 16 vCPUs (AMD EPYC).", "r²SCAN+rVV10 single point with band energies (11 atoms, 135 k-points, bands at 196 k-points): 18 s on 16 vCPUs (AMD EPYC).", "r²SCAN+rVV10 single point with density of states (11 atoms, 60 k-points, 480-point k-mesh for the density of states): 14 s on 16 vCPUs (AMD EPYC).", "r²SCAN+rVV10+SOC single point with density of states (11 atoms, 60 k-points, 480-point k-mesh for the density of states): 40 s on 16 vCPUs (AMD EPYC).", "Together these used 43 vCPU-minutes."]}}